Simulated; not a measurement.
{"formula": "MoIrPt2", "space_group": "Pmm2", "property": "Mössbauer parameters", "of": {"nucleus": "193Ir"}, "method": {"name": "r²SCAN", "program": "dft", "known_error": "These runs use's own PAW data, which differ from the ground state's."}, "notes": ["Spin–orbit coupling is left out, which can move the gradients at and beside Ir and Pt. In our tests it moved some heavy elements' by next to nothing, and Bi's in Bi₂Se₃ by over half.", "The line was fitted to shifts from −2.26 to +0.26 mm/s, so one outside that range may be further off."], "values": {"sites": {"Ir": {"isomer_shift_mm_per_s": 0.32, "quadrupole_splitting_mm_per_s": -0.5, "Vzz_1e21_V_per_m2": -3.26, "asymmetry": 0.04, "Vzz_axis": "along a (towards a neighbouring Ir)"}}}, "structure": {"cell": {"a": 2.748, "b": 3.917, "c": 5.558}, "sites": [["Mo", "1a", 0, 0, 0], ["Ir", "1d", 0.5, 0.5, 0.2293], ["Pt", "1a", 0, 0, 0.4872], ["Pt", "1d", 0.5, 0.5, 0.7437]], "relaxed_in": "r²SCAN", "starting_structure": "a calculated one from the Alexandria database"}, "ground_state": {"method": "r²SCAN", "program": "dft", "energy_above_hull_meV_per_atom": 84, "magnetic_order": "none"}, "notes_on_the_results": {"notes": ["The parameters are for atoms at rest. Velocities are for the γ ray of 73 keV. The splitting has the sign of eQVzz, for the ground level's tabulated quadrupole moment Q of +751 mb (Stone, IAEA, INDC(NDS)-0833, 2021).", "By Löwdin's projections in the DFT code, Ir's d orbitals hold 7.89 electrons, and dxy + dx²−y² − (dxz + dyz)/2 − dz² is −0.02, with z along the axis of Vzz. These counts move charge from anions to cations, so they compare only between sites with like neighbours, and to about 0.03 electron. A positive imbalance makes Vzz more positive, but uneven p orbitals, which aren't counted, often outweigh it.", "The isomer shift is against Ir metal, from the density at the nucleus by a straight line that is fitted to the measured shifts of 7 sites. So few sites make the known error itself unsure, and five of them are complex ions, which we calculated in salts of our own choice."]}, "run_times": {"this_property": ["r²SCAN single point with electric field gradients (4 atoms, 16,240 k-points): 73 s on 16 vCPUs (Intel Xeon).", "r²SCAN single point with electric field gradients on a coarser k-mesh as a check (4 atoms, 6,300 k-points): 3.2 min on 4 vCPUs (Intel Xeon).", "r²SCAN single point (4 atoms, 3,510 k-points): 47 s on 4 vCPUs (AMD EPYC).", "Together these used 36 vCPU-minutes."]}}